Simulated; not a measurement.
{"formula": "HgIrBr6", "space_group": "C2/m", "property": "magnetic ground state among collinear orders", "method": {"name": "r²SCAN+rVV10", "program": "The DFT code, and the DFT code for spin–orbit coupling, in r²SCAN's locally collinear form", "known_error": "On oxides and halides that come out as metals without a U in our tests, it told rightly whether a magnet has a net moment or is an antiferromagnet in 25 of 44, and gave moments to 32 of 38 that have no magnetic order. Its competing phases and elements may have used any of our builds. Put on one zero, their energies agreed within 0.13 meV per atom in nine of ten, but about one magnetic run in fifty ended in another state."}, "notes": ["The moments are spins alone, and a site's is that within a sphere whose radius is about 0.4 of its atom's shortest bond. That holds only a third to three quarters of a 4d or 5d ion's spin.", "A label such as Br1 counts that element's sites, in the structure's order.", "The values with spin–orbit coupling rest on a further run, with no atom moved and the spins started along c. All the others leave it out.", "The ground state's two gaps alone don't show whether spin–orbit coupling has inverted the bands.", "Without a U, r²SCAN+rVV10 can turn an insulating oxide or halide with moments into a metal.", "The magnetic orders were compared without spin–orbit coupling, which is strong on Ir, and can change which is lowest.", "r²SCAN+rVV10 can give a metal moments that are too large, or that the real one lacks, and can choose the wrong order."], "caution": "Some of these results are doubtful; see the notes after them.", "structure": {"cell": {"a": 6.858, "b": 10.829, "c": 6.601, "beta": 110.96}, "sites": [["Hg", "2a", 0, 0, 0], ["Ir", "2d", 0, 0.5, 0.5], ["Br", "4i", 0.2851, 0, 0.7263], ["Br", "8j", 0.2249, 0.3374, 0.7342]], "relaxed_in": "r²SCAN+rVV10", "starting_structure": "a calculated one from the Alexandria database"}, "values": {"magnetic_order": "antiferromagnetic", "kind_of_order_is_decided_in_this_method": true, "net_moment_μB_per_formula_unit": 0.0, "site_moments_μB": {"Ir": [0.38, -0.38], "Br1": [0.11, -0.11]}, "with_spin_orbit": {"sizes_of_spin_moments_μB": {"Ir": 0.04}}, "without_it_on_the_same_k_points": {"sizes_of_spin_moments_μB": {"Ir": 0.38}}, "list_of_orders": [{"order": "the ground state's order (spins opposed in half of the Ir–Ir pairs at 6.39 Å and none at 6.62 Å)", "energy_meV_per_magnetic_atom": -4.6}, {"order": "parallel spins", "energy_meV_per_magnetic_atom": 0}, {"order": "spins opposed in all of the Ir–Ir pairs at 6.39 Å and none at 6.62 Å", "energy_meV_per_magnetic_atom": 0.4}, {"order": "spins opposed in all of the Ir–Ir pairs at 6.39 Å and all at 6.62 Å", "energy_meV_per_magnetic_atom": 11.9}]}, "ground_state": {"method": "r²SCAN+rVV10", "program": "The DFT code, and the DFT code for spin–orbit coupling, in r²SCAN's locally collinear form", "energy_above_hull_meV_per_atom": 55}, "notes_on_the_results": {"notes": ["By their coarse meshes of k-points, the list's energies can be several meV off.", "Spins are opposed in half of the Ir–Ir pairs at 6.41 Å and in none at 6.60 Å. The spins form alternating (110) layers, 5.5 Å apart. With its spins parallel, the net moment is 0.99 μB per formula unit, which counts the spin outside the spheres too.", "This is the lowest state found from 12 collinear starts. The list's distances and energies, per Ir, are from rougher runs with fewer k-points, on the structure relaxed from parallel spins. With the two compared states relaxed and with the full k-points, this state lies 8.8 meV per Ir below parallel spins. The list leaves out further states, from +12.8 up.", "In its magnetic order, a distortion strains the crystal by up to 0.2% and shifts atoms by up to 0.03 Å, which is averaged out in the structure that is given.", "The run with the coupling has a gap of 0.25 eV, and the ground state has none without it, where one under 0.05 eV counts as none. The spins' common axis was held where it started, and another may be lower in energy.", "With spin–orbit coupling, Ir's spin density can point many ways within each atom, and r²SCAN has no unique form for that. The run with it takes the locally collinear form, which follows the spin's direction at each point. The gap and Ir's spin can depend strongly on that choice, and on the code. The projected form, which is the DFT code's default and takes only the spin along one axis, tends to give narrower gaps, and the multicollinear form wider ones. None is known to be the most accurate.", "The integral of the spin density's size, whatever its direction, is 0.94 μB per formula unit with the coupling and 0.90 without it."]}}